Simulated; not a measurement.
{"formula": "Li4Mn3Fe3Te2O16", "space_group": "Cm", "property": "electric field gradients and quadrupole couplings", "method": {"name": "r²SCAN+U (U = 1.7 eV on Mn and 2.5 eV on Fe)", "program": "dft", "known_error": "In our tests on 74 crystals, none a known magnet or with a U, 83 quadrupole couplings lay typically 10% from the measured ones, but small ones can be far off, and in four salts with nearly degenerate d orbitals Fe's Mössbauer splittings were mostly 1.6 to 3 times too large."}, "notes": ["The gradients are for atoms at rest. Vzz is the tensor's principal value of largest size. A coupling is the size of eQVzz/h, for the isotope's tabulated quadrupole moment Q (Stone, IAEA, INDC(NDS)-0833, 2021). A site's number counts its element's sites in the structure's order.", "Spin–orbit coupling is left out, which can move the gradients at and beside Te. In our tests it moved some heavy elements' by next to nothing, and Bi's in Bi₂Se₃ by over half.", "The gradients are those of the magnetic state, whose order, uneven filling of the orbitals or slight distortion can give a site a gradient or an asymmetry that the structure's symmetry forbids. Where it makes a site's atoms differ, the largest is given. An NQR line leaves out the hyperfine field of that order, which would split it.", "The remaining notes are on the crystal's structure and ground state.", "In our tests on oxides, the gap in r²SCAN with a U missed measured ones by 0.5 eV on average, and was about as often too wide as too narrow.", "r²SCAN+U can choose the wrong magnetic order, or give one to a crystal that really has none."], "caution": "Some of these results are doubtful; see the notes after them.", "structure": {"cell": {"a": 10.279, "b": 5.973, "c": 9.753, "beta": 89.33}, "sites": [["Li", "2a", 0, 0, 0], ["Li", "2a", 0.0005, 0, 0.5001], ["Li", "2a", 0.3291, 0, 0.4313], ["Li", "2a", 0.6743, 0, 0.9297], ["Mn", "2a", 0.8325, 0, 0.23], ["Mn", "4b", 0.4144, 0.2451, 0.7276], ["Fe", "2a", 0.1693, 0, 0.7359], ["Fe", "4b", 0.089, 0.255, 0.2288], ["Te", "2a", 0.3446, 0, 1.0002], ["Te", "2a", 0.6583, 0, 0.5017], ["O", "2a", -0.011, 0, 0.8114], ["O", "2a", 0.1798, 0, 0.1076], ["O", "2a", 0.3406, 0, 0.6349], ["O", "2a", 0.4909, 0, 0.8726], ["O", "2a", 0.516, 0, 0.3659], ["O", "2a", 0.6658, 0, 0.1273], ["O", "2a", 0.8155, 0, 0.607], ["O", "2a", 1.0069, 0, 0.3138], ["O", "4b", 0.0737, 0.2595, 0.6037], ["O", "4b", 0.2325, 0.2756, 0.378], ["O", "4b", 0.2697, 0.2224, 0.8736], ["O", "4b", 0.4217, 0.2382, 0.1069]], "relaxed_in": "r²SCAN+U (U = 1.7 eV on Mn and 2.5 eV on Fe)", "starting_structure": "a calculated one from the Materials Project"}, "values": {"sites": {"Li1": {"Vzz_1e21_V_per_m2": -0.095, "asymmetry": 0.75, "isotope": "7Li", "quadrupole_coupling_size_MHz": 0.092, "highest_NQR_line_MHz": 0.05}, "Li2": {"Vzz_1e21_V_per_m2": -0.112, "asymmetry": 0.73, "isotope": "7Li", "quadrupole_coupling_size_MHz": 0.109, "highest_NQR_line_MHz": 0.059}, "Li3": {"Vzz_1e21_V_per_m2": 0.067, "asymmetry": 0.05, "isotope": "7Li", "quadrupole_coupling_size_MHz": 0.064, "highest_NQR_line_MHz": 0.032}, "Li4": {"Vzz_1e21_V_per_m2": -0.033, "asymmetry": 0.41, "isotope": "7Li", "quadrupole_coupling_size_MHz": 0.032, "highest_NQR_line_MHz": 0.016}, "Mn1": {"Vzz_1e21_V_per_m2": -6.65, "asymmetry": 0.29, "Vzz_axis": "towards a neighbouring O", "isotope": "55Mn", "quadrupole_coupling_size_MHz": 53.0, "highest_NQR_line_MHz": 15.7}, "Mn2": {"Vzz_1e21_V_per_m2": -2.26, "asymmetry": 0.26, "Vzz_axis": "at 81° to its shortest bond (to O)", "isotope": "55Mn", "quadrupole_coupling_size_MHz": 18.0, "highest_NQR_line_MHz": 5.33}, "Fe1": {"Vzz_1e21_V_per_m2": 12.4, "asymmetry": 0.02}, "Fe2": {"Vzz_1e21_V_per_m2": -11.2, "asymmetry": 0.35}, "Te1": {"Vzz_1e21_V_per_m2": -1.13, "asymmetry": 0.64}, "Te2": {"Vzz_1e21_V_per_m2": 0.71, "asymmetry": 0.98}, "O1": {"Vzz_1e21_V_per_m2": -4.51, "asymmetry": 0.73, "isotope": "17O", "quadrupole_coupling_size_MHz": 2.79, "highest_NQR_line_MHz": 0.772}, "O2": {"Vzz_1e21_V_per_m2": 11.5, "asymmetry": 0.27, "isotope": "17O", "quadrupole_coupling_size_MHz": 7.1, "highest_NQR_line_MHz": 2.1}, "O3": {"Vzz_1e21_V_per_m2": -4.71, "asymmetry": 0.47, "isotope": "17O", "quadrupole_coupling_size_MHz": 2.91, "highest_NQR_line_MHz": 0.841}, "O4": {"Vzz_1e21_V_per_m2": 9.6, "asymmetry": 0.01, "isotope": "17O", "quadrupole_coupling_size_MHz": 5.94, "highest_NQR_line_MHz": 1.78}, "O5": {"Vzz_1e21_V_per_m2": 8.33, "asymmetry": 0.07, "isotope": "17O", "quadrupole_coupling_size_MHz": 5.16, "highest_NQR_line_MHz": 1.55}, "O6": {"Vzz_1e21_V_per_m2": -1.63, "asymmetry": 0.03, "isotope": "17O", "quadrupole_coupling_size_MHz": 1.01, "highest_NQR_line_MHz": 0.303}, "O7": {"Vzz_1e21_V_per_m2": 12.7, "asymmetry": 0.22, "isotope": "17O", "quadrupole_coupling_size_MHz": 7.86, "highest_NQR_line_MHz": 2.34}, "O8": {"Vzz_1e21_V_per_m2": -1.65, "asymmetry": 0.07, "isotope": "17O", "quadrupole_coupling_size_MHz": 1.02, "highest_NQR_line_MHz": 0.307}, "O9": {"Vzz_1e21_V_per_m2": 12.2, "asymmetry": 0.33, "isotope": "17O", "quadrupole_coupling_size_MHz": 7.57, "highest_NQR_line_MHz": 2.22}, "O10": {"Vzz_1e21_V_per_m2": 9.74, "asymmetry": 0.21, "isotope": "17O", "quadrupole_coupling_size_MHz": 6.03, "highest_NQR_line_MHz": 1.79}, "O11": {"Vzz_1e21_V_per_m2": 9.57, "asymmetry": 0.45, "isotope": "17O", "quadrupole_coupling_size_MHz": 5.93, "highest_NQR_line_MHz": 1.71}, "O12": {"Vzz_1e21_V_per_m2": 12.1, "asymmetry": 0.17, "isotope": "17O", "quadrupole_coupling_size_MHz": 7.51, "highest_NQR_line_MHz": 2.24}}}, "ground_state": {"method": "r²SCAN+U", "program": "dft", "energy_above_hull_meV_per_atom": 33, "magnetic_order": "ferrimagnetic", "kind_of_order_is_decided_in_this_method": false}, "notes_on_the_results": {"notes": ["By Löwdin's projections, Mn1's d orbitals hold 5.20 electrons, and dxy + dx²−y² − (dxz + dyz)/2 − dz² is +0.02, with z along the axis of Vzz; Mn2's d orbitals hold 5.03 electrons, and dxy + dx²−y² − (dxz + dyz)/2 − dz² is −0.31, with z along the axis of Vzz. These counts move charge from anions to cations, so they compare only between sites with like neighbours, and to about 0.03 electron. A positive imbalance makes Vzz more positive, but uneven p orbitals, which aren't counted, often outweigh it.", "Where the asymmetry is near 1, Vzz's sign and axis say little.", "The remaining notes are on the crystal's structure and ground state.", "The magnetic order is undecided, since the lowest states are too close to rank with confidence.", "The electrons with a U may settle in several states, and this is the lowest that a search found in this cell."]}, "run_times": {"this_property": ["r²SCAN+U single point with electric field gradients (28 atoms, 128 k-points, spin-polarised): 2.7 min on 16 vCPUs (Intel Xeon).", "r²SCAN+U single point (28 atoms, 128 k-points, spin-polarised): 3.1 min on 16 vCPUs (Intel Xeon).", "Together these used 92 vCPU-minutes."]}}